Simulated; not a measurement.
{"material": "amorphous SiO₂/largely crystalline HfO₂ with an oxide layer of 75% Th and 25% Mg", "family": "dipole layers between amorphous silica and largely crystalline hafnia", "design": {"dopant": "Th", "codopant": "Mg", "share": 25}, "added_cations_1e14_per_cm2": {"Mg": 1.81, "Th": 5.44}, "method": "Learned potentials made this structure. NEP89 quenched the two films, and PET-MAD relaxed them, and then, with every mass set to 25 u, melted the middle of the stack at 5000 K, held it at 3200 K for 4.5 ps, cooled it to 1400 K in 9 ps and then to 100 K, and relaxed it. r²SCAN at 500 eV (PAW, Γ point, dipole correction) then relaxed it for up to 12 steps, towards 0.12 eV/Å. Atoms tagged 0 stayed where the potentials put them, and those tagged 2 moved as one body. The undoped stacks' and crystalline oxides' values were calculated beforehand in the DFT code, with the same PAW files. A threshold shift is the vacuum step of a blank, which is the same stack with a layer of HfO₂, less this stack's.", "check_against_measurements": "This method missed its check: for six elements, differences between mean shifts were 0.32 V off, where 0.25 was allowed and predicting no change gives 0.44. That supports a large change's direction, and not its size. The other quantities are unchecked. No measured shift was compared for Th.", "limits": "There is no silicon channel, gate metal or fixed charge, and the layer was put at the interface by hand. The potentials have no explicit long-range electrostatics. PET-MAD's energies favour large dipoles more than r²SCAN's do, so it probably exaggerates differences between layers. The slab's free faces can set its gap. The melt's height is fixed by an assumed volume for each oxide, which the added thickness mostly repeats.", "note": "This is one small glass. Its step scatters from glass to glass by 0.6 to 1.2 V, depending on the layer, so only the mean of many is a prediction. A state's shares are as the DFT code divides it among the atoms, and another division would give other shares.", "zero_of_the_shifts": "The blank only adds HfO₂ to HfO₂, which should shift nothing, yet its vacuum step lies 0.26 ± 0.05 V from that of the stack with no layer, for an unknown cause. So the zero of these shifts is unsure by about that much, and those from the blank were mostly more negative than the measured ones.", "threshold_shift_of_all_cells_V": {"mean": -0.426, "standard_error": 0.066, "cells": 126, "mean_from_the_stack_with_no_layer": -0.151}, "r2SCAN": {"vacuum_step_hafnia_less_silica_eV": -1.059, "slab_gap_eV": 3.922, "highest_filled_state_shares": {"O": 0.91, "Si": 0.0, "Hf": 0.03, "Mg": 0.0, "Th": 0.05}, "lowest_empty_state_shares": {"O": 0.27, "Si": 0.02, "Hf": 0.0, "Mg": 0.0, "Th": 0.7}, "threshold_shift_V": -0.837, "largest_force_left_eV_per_angstrom": 0.087, "dopants": {"Mg": {"effective_coordination_number": 4.28, "oxygen_bond_angstrom": 1.993, "share_of_its_oxygens_on_Si": 0.33, "share_of_its_oxygens_on_Hf": 0.56}, "Th": {"effective_coordination_number": 5.57, "oxygen_bond_angstrom": 2.317, "share_of_its_oxygens_on_Si": 0.54, "share_of_its_oxygens_on_Hf": 0.43}}, "Si_O_Si_bridges": 41, "oxygens_on_one_Si": 14, "O_O_bonds": 0}, "structure_from_the_learned_potentials": {"cell_angstrom": [10.5, 10.5, 29.0], "elements": "O O O O Si Si O Si Si Si Si O O Si O O O O Si O O O Si O O O Si Si O Si Si Si Si O O O O Si O O O Si O Si O O O O Si O O O O O O Si Si O Si O O O O O Si O O O O Si O O Hf O O O O O O O O O O O O O O Hf O Hf O Hf O O Hf O O O O O Hf Hf O Hf O O O O O Hf O Hf Hf Hf O Hf O Hf O Hf O O O O O O Hf Hf Hf O Hf O O O Hf Hf Hf O O O O Hf Hf O O O O O Mg Th O Th O O Th O O O Mg O Th Th O O O Th", "tags": "1110011010111111010010010010010001010111011110111000001101001110101001011121111211222112221122121211212122222221122212121212111222121121211211121111111111111111111111", "positions_angstrom": [[3.03, 3.551, 14.0], [1.368, 9.465, 11.82], [8.58, 7.97, 14.27], [1.158, 9.436, 7.121], [10.282, 9.322, 7.928], [7.026, 5.816, 12.233], [4.019, 8.852, 12.918], [3.871, 9.848, 6.436], [8.093, 0.649, 15.566], [7.702, 5.45, 6.387], [3.538, 0.325, 9.247], [6.528, 5.973, 10.695], [1.258, 5.636, 11.003], [9.173, 7.753, 12.808], [2.204, 1.906, 12.001], [9.469, 1.389, 15.187], [6.388, 6.367, 6.188], [10.396, 0.891, 10.936], [8.786, 3.986, 8.78], [4.925, 8.612, 6.266], [10.148, 4.843, 9.003], [4.45, 1.598, 8.757], [5.206, 7.167, 6.949], [9.251, 9.084, 11.866], [5.641, 7.363, 8.514], [8.546, 9.056, 5.348], [3.565, 5.101, 13.798], [4.771, 2.083, 7.244], [7.656, 3.997, 5.653], [1.104, 4.707, 9.663], [1.164, 9.407, 5.51], [3.706, 4.853, 7.844], [9.131, 0.048, 5.751], [4.644, 5.088, 9.198], [3.899, 6.18, 6.908], [8.237, 3.369, 10.181], [9.299, 10.493, 7.38], [8.046, 2.979, 11.783], [7.412, 0.102, 14.157], [8.522, 6.46, 12.104], [9.624, 7.906, 7.467], [0.007, 9.749, 11.048], [4.448, 4.769, 12.463], [6.506, 0.446, 12.883], [4.188, 10.268, 10.606], [0.422, 7.996, 5.102], [2.062, 0.861, 9.527], [2.479, 6.238, 13.348], [5.314, 6.483, 9.817], [3.931, 3.467, 7.012], [6.352, 2.299, 7.112], [4.395, 0.877, 6.201], [0.125, 0.099, 5.044], [2.744, 9.601, 5.251], [4.573, 7.617, 10.73], [1.278, 1.685, 10.674], [9.46, 7.758, 5.831], [6.218, 6.575, 13.384], [7.792, 2.586, 6.458], [8.871, 6.288, 5.611], [6.982, 1.631, 16.26], [6.9, 1.72, 11.893], [0.39, 4.694, 13.406], [8.246, 1.367, 5.468], [4.752, 9.017, 11.533], [8.867, 2.793, 7.669], [1.138, 3.164, 10.092], [2.251, 5.004, 8.543], [7.91, 5.144, 7.993], [1.032, 5.887, 12.61], [3.472, 9.816, 8.024], [10.453, 9.24, 9.509], [2.005, 2.318, 17.984], [2.893, 7.762, 18.353], [1.414, 9.495, 23.953], [1.714, 0.613, 14.689], [0.678, 8.842, 15.729], [6.234, 9.632, 11.962], [8.378, 2.528, 20.329], [6.657, 5.997, 23.956], [3.146, 9.508, 20.323], [2.86, 4.38, 18.209], [1.729, 7.745, 22.136], [9.472, 9.5, 23.903], [9.468, 6.004, 23.911], [3.711, 2.399, 16.705], [0.359, 2.714, 19.438], [5.509, 0.747, 23.524], [4.259, 4.254, 21.943], [8.101, 6.0, 22.434], [5.631, 9.296, 19.662], [4.468, 7.58, 19.7], [4.259, 0.747, 21.938], [6.985, 4.249, 22.14], [6.968, 5.92, 18.412], [6.984, 0.748, 22.14], [3.093, 5.963, 20.264], [4.215, 6.007, 23.901], [5.353, 7.053, 17.845], [3.161, 0.422, 18.183], [5.513, 4.249, 23.528], [4.461, 0.708, 19.828], [6.983, 7.749, 22.143], [4.36, 4.228, 19.813], [1.732, 0.747, 22.136], [9.511, 0.748, 21.95], [9.471, 2.498, 23.905], [6.658, 9.499, 23.956], [1.73, 4.251, 22.13], [2.847, 9.496, 22.42], [4.216, 9.5, 23.893], [9.821, 0.858, 19.818], [1.773, 9.438, 18.807], [0.266, 0.747, 23.531], [9.51, 4.251, 21.951], [5.509, 7.748, 23.529], [6.214, 9.337, 16.613], [0.267, 4.248, 23.532], [8.324, 6.037, 20.257], [0.264, 7.746, 23.534], [0.393, 9.594, 20.247], [1.413, 5.993, 23.954], [8.378, 9.517, 20.238], [1.414, 2.5, 23.947], [8.156, 7.771, 18.354], [3.125, 2.403, 20.106], [7.017, 2.52, 18.548], [2.85, 5.998, 22.423], [8.099, 9.499, 22.432], [4.216, 2.499, 23.892], [9.57, 4.24, 19.868], [6.658, 2.498, 23.952], [5.66, 2.547, 20.054], [5.765, 0.838, 18.263], [8.101, 2.498, 22.431], [9.564, 7.81, 19.888], [2.848, 2.5, 22.418], [5.633, 5.881, 20.035], [8.255, 4.207, 18.329], [9.512, 7.745, 21.95], [0.306, 5.854, 19.753], [1.685, 6.122, 18.354], [7.201, 9.686, 18.347], [4.258, 7.747, 21.94], [7.397, 6.259, 16.391], [4.234, 5.544, 15.21], [5.098, 1.065, 13.555], [0.641, 0.533, 18.106], [0.216, 0.218, 16.17], [9.557, 7.435, 16.258], [8.329, 0.902, 18.496], [4.28, 2.664, 12.244], [5.659, 4.168, 18.036], [9.327, 2.638, 12.622], [5.725, 7.452, 15.421], [0.264, 7.286, 12.991], [7.139, 4.188, 12.431], [0.987, 2.723, 16.419], [4.2, 4.248, 16.678], [0.347, 7.978, 18.316], [0.626, 2.609, 14.157], [4.685, 0.526, 16.114], [8.679, 9.888, 16.488], [0.636, 5.88, 16.732], [3.862, 9.011, 15.531], [2.082, 9.014, 13.953]]}, "structure_after_r2SCAN": {"cell_angstrom": [10.5, 10.5, 29.0], "elements": "O O O O Si Si O Si Si Si Si O O Si O O O O Si O O O Si O O O Si Si O Si Si Si Si O O O O Si O O O Si O Si O O O O Si O O O O O O Si Si O Si O O O O O Si O O O O Si O O Hf O O O O O O O O O O O O O O Hf O Hf O Hf O O Hf O O O O O Hf Hf O Hf O O O O O Hf O Hf Hf Hf O Hf O Hf O Hf O O O O O O Hf Hf Hf O Hf O O O Hf Hf Hf O O O O Hf Hf O O O O O Mg Th O Th O O Th O O O Mg O Th Th O O O Th", "tags": "1110011010111111010010010010010001010111011110111000001101001110101001011121111211222112221122121211212122222221122212121212111222121121211211121111111111111111111111", "positions_angstrom": [[3.177, 3.475, 13.824], [1.455, 9.457, 11.766], [8.617, 7.86, 14.17], [1.158, 9.436, 7.121], [10.282, 9.322, 7.928], [7.157, 5.77, 12.116], [4.234, 8.85, 12.906], [3.871, 9.848, 6.436], [8.224, 0.554, 15.413], [7.702, 5.45, 6.387], [3.56, 0.307, 9.249], [6.64, 5.876, 10.578], [1.283, 5.629, 10.969], [9.268, 7.688, 12.729], [2.212, 1.833, 11.988], [9.619, 1.262, 15.022], [6.388, 6.367, 6.188], [10.407, 0.852, 10.88], [8.786, 3.986, 8.78], [4.925, 8.612, 6.266], [10.162, 4.817, 8.978], [4.45, 1.598, 8.757], [5.206, 7.167, 6.949], [9.34, 9.049, 11.847], [5.641, 7.363, 8.514], [8.546, 9.056, 5.348], [3.725, 5.019, 13.617], [4.771, 2.083, 7.244], [7.656, 3.997, 5.653], [1.107, 4.692, 9.647], [1.164, 9.407, 5.51], [3.706, 4.853, 7.844], [9.131, 0.048, 5.751], [4.674, 5.062, 9.169], [3.899, 6.18, 6.908], [8.278, 3.364, 10.17], [9.299, 10.493, 7.38], [8.183, 2.968, 11.768], [7.541, 0.014, 14.001], [8.657, 6.412, 11.961], [9.624, 7.906, 7.467], [0.076, 9.721, 11.02], [4.564, 4.682, 12.254], [6.646, 0.405, 12.743], [4.245, 10.243, 10.589], [0.422, 7.996, 5.102], [2.095, 0.856, 9.529], [2.633, 6.18, 13.218], [5.379, 6.432, 9.796], [3.931, 3.467, 7.012], [6.352, 2.299, 7.112], [4.395, 0.877, 6.201], [0.125, 0.099, 5.044], [2.744, 9.601, 5.251], [4.67, 7.559, 10.74], [1.278, 1.666, 10.664], [9.46, 7.758, 5.831], [6.297, 6.568, 13.189], [7.792, 2.586, 6.458], [8.871, 6.288, 5.611], [7.131, 1.561, 16.094], [7.071, 1.694, 11.811], [0.531, 4.668, 13.423], [8.246, 1.367, 5.468], [4.888, 8.983, 11.481], [8.867, 2.793, 7.669], [1.186, 3.154, 10.096], [2.251, 5.004, 8.543], [7.91, 5.144, 7.993], [1.134, 5.843, 12.581], [3.472, 9.816, 8.024], [10.499, 9.199, 9.494], [2.132, 2.207, 17.83], [3.024, 7.644, 18.151], [1.514, 9.362, 23.74], [1.933, 0.517, 14.698], [0.768, 8.713, 15.567], [6.385, 9.621, 11.773], [8.475, 2.406, 20.12], [6.756, 5.864, 23.742], [3.249, 9.382, 20.118], [3.0, 4.275, 18.031], [1.828, 7.611, 21.923], [9.572, 9.367, 23.69], [9.568, 5.871, 23.697], [3.827, 2.294, 16.548], [0.48, 2.578, 19.291], [5.609, 0.614, 23.311], [4.359, 4.121, 21.73], [8.201, 5.867, 22.22], [5.738, 9.169, 19.461], [4.589, 7.456, 19.495], [4.359, 0.614, 21.724], [7.084, 4.116, 21.927], [7.104, 5.782, 18.216], [7.083, 0.615, 21.926], [3.2, 5.847, 20.061], [4.315, 5.874, 23.688], [5.495, 6.942, 17.662], [3.29, 0.286, 17.983], [5.613, 4.115, 23.314], [4.58, 0.581, 19.621], [7.083, 7.616, 21.929], [4.491, 4.11, 19.609], [1.832, 0.614, 21.922], [9.611, 0.615, 21.736], [9.57, 2.365, 23.691], [6.758, 9.366, 23.742], [1.829, 4.118, 21.917], [2.947, 9.363, 22.206], [4.316, 9.366, 23.679], [9.941, 0.736, 19.621], [1.891, 9.308, 18.604], [0.366, 0.613, 23.317], [9.61, 4.118, 21.737], [5.608, 7.615, 23.315], [6.332, 9.266, 16.394], [0.367, 4.114, 23.318], [8.429, 5.905, 20.044], [0.364, 7.612, 23.321], [0.498, 9.457, 20.04], [1.513, 5.86, 23.741], [8.478, 9.38, 20.033], [1.513, 2.367, 23.734], [8.293, 7.646, 18.142], [3.229, 2.276, 19.899], [7.139, 2.394, 18.323], [2.949, 5.865, 22.209], [8.199, 9.366, 22.218], [4.316, 2.366, 23.678], [9.688, 4.101, 19.663], [6.757, 2.365, 23.738], [5.764, 2.423, 19.836], [5.896, 0.706, 18.072], [8.201, 2.365, 22.217], [9.679, 7.677, 19.682], [2.948, 2.367, 22.204], [5.747, 5.757, 19.846], [8.395, 4.074, 18.114], [9.611, 7.612, 21.736], [0.411, 5.708, 19.538], [1.817, 6.006, 18.167], [7.325, 9.564, 18.147], [4.358, 7.614, 21.726], [7.537, 6.123, 16.215], [4.409, 5.427, 15.026], [5.224, 1.017, 13.389], [0.771, 0.427, 17.927], [0.302, 0.056, 16.033], [9.689, 7.263, 16.087], [8.457, 0.773, 18.308], [4.344, 2.554, 12.033], [5.795, 4.056, 17.838], [9.505, 2.646, 12.542], [5.846, 7.364, 15.277], [0.366, 7.244, 12.962], [7.294, 4.17, 12.443], [1.079, 2.746, 16.332], [4.331, 4.129, 16.494], [0.475, 7.831, 18.13], [0.789, 2.541, 14.109], [4.76, 0.407, 15.951], [8.791, 9.782, 16.323], [0.818, 5.771, 16.523], [3.942, 8.872, 15.45], [2.224, 8.941, 13.872]]}, "run_times": ["melt and quench of 2 cells with the learned potential PET-MAD, 64 runs (166 atoms): 3,061 to 6,061 s each on 4 vCPUs (AMD EPYC, Intel Xeon).", "r²SCAN relaxation, 127 runs (166 atoms): 162 to 914 s each on 16 vCPUs (AMD EPYC, Intel Xeon).", "HSE06 single point, 4 runs (166 atoms): 492 to 948 s each on 16 vCPUs (AMD EPYC, Intel Xeon)."]}